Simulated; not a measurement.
{"formula": "KTlCa2F8", "space_group": "Pmmm", "property": "relaxed structure and formation energy", "method": {"name": "r²SCAN", "program": "our DFT code", "known_error": "On oxides and halides in our tests, it missed measured formation enthalpies by 0.07 eV per atom and volumes by 1% on average. Its competing phases and elements may have used any of our builds. Put on one zero, their energies agreed within 0.13 meV per atom in nine of ten, but about one magnetic run in fifty ended in another state."}, "notes": ["A learned potential took the relaxation's first steps, and DFT finished it. No distortion of lower symmetry was looked for, except any that an order of spins or orbitals brings, so the crystal may be unstable against one.", "The values with spin–orbit coupling rest on a further run, with no atom moved. All the others leave it out. In our tests on six compounds, our DFT code and VASP differed by 0.01 eV per atom on average in the coupling's effect on the formation energy.", "The hull is built from a list of measured and predicted phases of these elements, in the same method. Most of those were relaxed by a learned potential and then loosely by DFT, which in a few left the potential's cell as it was.", "Without spin–orbit coupling, which lowers free atoms of Tl, Pb, Bi and Po, the cohesive energy is too high.", "A label such as F1 counts that element's sites, in the structure's order.", "The formation energy is relative to bcc K, hcp Tl, fcc Ca and F₂ molecules.", "Our list of phases has no other structure of this formula, so none was compared.", "The gap of a halide in r²SCAN is typically 25 to 35% too narrow, by our tests."], "structure": {"cell": {"a": 4.01, "b": 5.576, "c": 7.693}, "sites": [["K", "1a", 0, 0, 0], ["Tl", "1c", 0, 0, 0.5], ["Ca", "2t", 0.5, 0.5, 0.2431], ["F", "2o", 0.5, 0.2753, 0], ["F", "2p", 0.5, 0.2348, 0.5], ["F", "4u", 0, 0.2603, 0.2838]], "relaxed_in": "r²SCAN", "before_relaxation": {"source": "a calculated one from the Alexandria database", "space_group": "Pmmm", "cell": {"a": 4.076, "b": 5.658, "c": 7.804}, "sites": [["K", "1a", 0, 0, 0], ["Tl", "1c", 0, 0, 0.5], ["Ca", "2t", 0.5, 0.5, 0.2422], ["F", "2o", 0.5, 0.2762, 0], ["F", "2p", 0.5, 0.2357, 0.5], ["F", "4u", 0, 0.2607, 0.2833]]}}, "values": {"formation_energy_eV_per_atom": -3.28, "energy_above_hull_meV_per_atom": 50, "cohesive_energy_eV_per_atom": 4.46, "band_gap_eV": 2.85, "gap_is_direct": true, "least_direct_gap_eV": 2.85, "density_g_per_cm3": 4.59, "volume_Å3_per_atom": 14.33, "magnetic_order": "none", "formation_energy_with_spin_orbit_eV_per_atom": -3.269, "band_gap_with_spin_orbit_eV": 2.86, "least_direct_gap_with_spin_orbit_eV": 2.86, "dimensions_of_bonding": 3, "is_polar": false, "nearest_neighbours_Å": {"Tl–F": 2.21, "Ca–F": 2.25, "K–F": 2.53}, "neighbours": {"K": "8 F (4 at 2.53 and 4 at 2.62 Å) [KF₈ cube]", "Tl": "8 F (4 at 2.21 and 4 at 2.39 Å) [TlF₈ cube]", "Ca": "8 F (2 at 2.25, 4 at 2.43 and 2 at 2.47 Å) [CaF₈ cube]", "F1": "2 Ca at 2.25 Å (112° apart) and 2 K at 2.53 Å", "F2": "2 Tl at 2.39 Å and 2 Ca at 2.47 Å", "F3": "1 Tl at 2.21 Å, 2 Ca at 2.43 Å and 1 K at 2.62 Å"}, "shortest_distances_of_other_pairs_Å": {"Ca–Ca": 3.74, "K–Tl": 3.85, "K–Ca": 3.91, "Tl–Ca": 3.96}, "lowest_mixture_of_other_formulas": [{"formula": "CaF2", "space_group": "Fm-3m", "share_of_atoms": 0.5, "formation_energy_eV_per_atom": -4.245, "structure_is_from": "the Materials Project"}, {"formula": "KTlF4", "space_group": "P3_1", "share_of_atoms": 0.5, "formation_energy_eV_per_atom": -2.416, "structure_is_from": "the Materials Project"}], "energy_above_that_mixture_meV_per_atom": 50}, "notes_on_the_results": {"notes": ["Through its 8 F, Tl shares edges with 2 Tl and 8 Ca. Through its 8 F, Ca shares edges with 4 Tl and 4 Ca. That count leaves out K.", "No moments survive from a start with parallel spins.", "The band gap is direct, at Γ. The valence bands are as high at the zone-boundary point k = (0, 0, 0.5), to within 0.01 eV. Here k is in the reciprocal axes of the conventional cell."]}, "run_times": {"relaxation_and_ground_state": ["The learned potential PET-MAD, first guess at the structure, which DFT may not use (12 atoms): 13 s on 4 vCPUs (Intel Xeon).", "Our DFT code, r²SCAN single point, 3 runs (12 atoms): from 6 s (36 k-points) to 16 s (210 k-points) on 4 vCPUs (Intel Xeon), summing to 38 s.", "Our DFT code, r²SCAN relaxation (12 atoms, 48 k-points, 5 steps): 11 s on 4 vCPUs (Intel Xeon).", "Our DFT code, r²SCAN single point with band energies, 2 runs (12 atoms, 48 k-points): 10 s (bands at 8 k-points) and 24 s (bands at 88 k-points) on 4 vCPUs (Intel Xeon).", "Our DFT code, r²SCAN+SOC single point with band energies (12 atoms, 36 k-points, bands at 11 k-points): 7 s on 16 vCPUs (Intel Xeon).", "Together these used 8.3 vCPU-minutes."]}}